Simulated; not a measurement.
{"material": "amorphous Al₀.₈Mg₀.₂O₁.₄ on GaN", "family": "amorphous insulators on GaN and silicon carbide", "design": {"channel": "GaN", "host": "Al", "guest": "Mg", "share": 0.2, "nitrogen": 0}, "what": "one cell of amorphous Al₀.₈Mg₀.₂O₁.₄", "formula": "Al40Mg10O70", "method": "Quenched from the melt with the learned potential PET-MAD, which also gave the vibrations, and relaxed with its cell in r²SCAN (our DFT code). The gap with vibrations is from one snapshot, so its difference from the gap at rest is noisy. A gap is at Γ. It passes over one filled level for every 20 anions, and up to as many empty ones that are spread over fewer than ten atoms. Our DFT code is version 0.2.0, and VASP is version 6.6.1, in our patched build r10. PET-MAD gives forces in two ways, as the gradient of its energy and by a quicker direct prediction, which needn't agree with it. This cell was quenched with the gradient, and the glasses in the method's own check against measurements with the direct forces. The optical permittivity is from r²SCAN in VASP.", "check_against_measurements": {"summary": "Barriers for holes were compared with 18 photoemission values from three groups, mostly of simple oxides on GaN. A change of insulator within one group's values was 0.63 eV off, against 1.03 eV for predicting no change, but among the metal oxides alone it was hardly better than predicting no change. Barriers for electrons failed the same check (1.6 eV off, no better than no change), and oxynitrides, the interface's own dipole and the other properties are unchecked.", "properties": {"barrier for holes": {"bar": "missed, with an error in a change of 0.63 eV, where 0.5 was allowed and predicting no change gives 1.03", "least_change_taken_as_resolved": "0.65 eV"}}, "failed": {"barrier for electrons": "an error in a change of 1.63 eV, against a bar of 0.50 and 1.60 for predicting no change"}}, "known_limit": "Against 12 measured cases on GaN and SiC, ten of this method's conduction edges were within about 0.8 eV, as often high as low. MgO's was about 3 eV too low, and that of an oxide of Al and Ti 1.5 eV too high. So a change in the barrier for electrons between insulators was no better than predicting none.", "caveats": ["By our own rule, a cell is partly crystallised if its cations' strongest Bragg peak is over half a perfect crystal's. Glassy ones have 0.15 to 0.4 of it, and some lie between.", "The hybrid's gaps of these glasses can miss those of real films by about 2 eV either way. Silica's is 9.9 eV against a measured 8.9 (Afanas'ev and Stesmans, 2000), and MgO's barriers on GaN are 2.3 eV for holes and 0.1 for electrons, against a measured 1.2 and 2.8 (Supardan and colleagues, 2019)."], "quench_ps": 14.1, "partly_crystallised": false, "density_g_cm3": 2.885, "optical_permittivity_zz": 2.649, "gap_ev": {"r2scan": 4.004, "hse06": 5.085, "dielectric_dependent_pbe0": 7.085, "dielectric_dependent_pbe0_with_vibrations": 6.786}, "cations": {"Al": {"anions_around": 4.35, "median_bond_angstrom": 1.791}, "Mg": {"anions_around": 4.5, "median_bond_angstrom": 2.03}}, "largest_force_left_ev_angstrom": 0.046, "structure_from_learned_potential": {"lattice_angstrom": [[11.212, 0.0, 0.0], [0.0, 11.212, 0.0], [0.0, 0.0, 11.212]], "sites_fractional": [["O", 0.048, 0.1083, 0.0876], ["O", 0.8671, 0.4605, 0.2712], ["O", 0.589, 0.2035, 0.2074], ["O", 0.2543, 0.8553, 0.7307], ["O", 0.8487, 0.7448, 0.8193], ["O", 0.9537, 0.5373, 0.0372], ["O", 0.6812, 0.5926, 0.4316], ["Al", 0.1954, 0.916, 0.4001], ["Mg", 0.6667, 0.4954, 0.7311], ["Mg", 0.9733, 0.2491, 0.0169], ["O", 0.004, 0.7826, 0.0693], ["O", 0.8554, 0.89, 0.4287], ["O", 0.7133, 0.5523, 0.1575], ["O", 0.0581, 0.1751, 0.8727], ["Al", 0.4043, 0.3958, 0.679], ["O", 0.7635, 0.1022, 0.4832], ["Al", 0.479, 0.1226, 0.7335], ["Al", 0.8332, 0.0316, 0.3408], ["Mg", 0.1944, 0.3125, 0.8951], ["Mg", 0.5483, 0.7819, 0.9944], ["O", 0.1718, 0.9676, 0.2483], ["Al", 0.7329, 0.2178, 0.1475], ["Al", 0.106, 0.5152, 0.0284], ["Al", 0.0963, 0.0379, 0.9554], ["Al", 0.842, 0.4668, 0.1145], ["Mg", 0.0834, 0.8339, 0.6926], ["Al", 0.8128, 0.2499, 0.426], ["O", 0.4918, 0.4753, 0.5499], ["O", 0.8473, 0.5104, 0.6899], ["Al", 0.1652, 0.5346, 0.7437], ["Al", 0.1694, 0.2965, 0.6331], ["Al", 0.9408, 0.8182, 0.9269], ["O", 0.873, 0.2539, 0.7005], ["O", 0.9218, 0.3585, 0.4815], ["Mg", 0.5918, 0.1738, 0.526], ["Mg", 0.3716, 0.878, 0.6013], ["Al", 0.8821, 0.8462, 0.148], ["O", 0.8242, 0.8886, 0.0097], ["O", 0.2943, 0.5337, 0.6503], ["O", 0.337, 0.8677, 0.4293], ["Al", 0.0507, 0.077, 0.2464], ["O", 0.6952, 0.3478, 0.8328], ["Al", 0.9707, 0.4768, 0.3845], ["O", 0.6427, 0.8788, 0.8689], ["O", 0.6356, 0.1274, 0.6982], ["Al", 0.7083, 0.794, 0.7526], ["O", 0.4931, 0.2128, 0.8763], ["O", 0.2729, 0.3207, 0.7447], ["O", 0.1115, 0.3573, 0.0625], ["Al", 0.5647, 0.5016, 0.1472], ["Al", 0.2111, 0.2597, 0.1354], ["O", 0.0845, 0.1675, 0.642], ["Al", 0.2047, 0.3235, 0.3546], ["Al", 0.8063, 0.9637, 0.56], ["O", 0.089, 0.895, 0.5173], ["O", 0.4652, 0.7282, 0.5765], ["O", 0.8219, 0.3179, 0.0672], ["O", 0.2778, 0.2064, 0.006], ["Al", 0.9233, 0.387, 0.6389], ["O", 0.1307, 0.2174, 0.2656], ["O", 0.0274, 0.9291, 0.8577], ["Al", 0.9623, 0.1258, 0.7494], ["Al", 0.5851, 0.0416, 0.1624], ["O", 0.5647, 0.7785, 0.3741], ["O", 0.5745, 0.8769, 0.1343], ["O", 0.4481, 0.249, 0.6288], ["O", 0.7853, 0.7568, 0.2365], ["Al", 0.5996, 0.4543, 0.4366], ["Al", 0.9764, 0.7795, 0.4504], ["O", 0.8208, 0.1928, 0.2774], ["O", 0.203, 0.6126, 0.1183], ["O", 0.2187, 0.0654, 0.4709], ["O", 0.9234, 0.6283, 0.3987], ["O", 0.2245, 0.9538, 0.9922], ["Al", 0.4731, 0.2813, 0.2769], ["O", 0.4972, 0.4545, 0.7919], ["O", 0.6935, 0.0906, 0.0526], ["Al", 0.4034, 0.1239, 0.9677], ["O", 0.3759, 0.775, 0.9554], ["Al", 0.6534, 0.841, 0.2642], ["O", 0.5474, 0.3875, 0.0481], ["O", 0.6844, 0.9921, 0.2841], ["Al", 0.6201, 0.7244, 0.5357], ["O", 0.4296, 0.0395, 0.6029], ["O", 0.4034, 0.0194, 0.847], ["O", 0.4381, 0.0622, 0.1065], ["Mg", 0.316, 0.9539, 0.1472], ["O", 0.9257, 0.9714, 0.2234], ["Al", 0.3441, 0.6826, 0.0803], ["O", 0.1075, 0.7608, 0.3436], ["O", 0.9378, 0.752, 0.6003], ["Al", 0.0634, 0.0563, 0.5299], ["O", 0.8227, 0.0964, 0.8513], ["Al", 0.9186, 0.6484, 0.7106], ["O", 0.5364, 0.4304, 0.2921], ["O", 0.0751, 0.4208, 0.663], ["O", 0.9842, 0.0936, 0.3982], ["O", 0.3487, 0.6194, 0.3927], ["O", 0.3303, 0.785, 0.2043], ["O", 0.1231, 0.459, 0.3554], ["O", 0.6936, 0.8645, 0.6088], ["Al", 0.5525, 0.3556, 0.8997], ["Al", 0.3513, 0.1506, 0.5126], ["Al", 0.3893, 0.5968, 0.5438], ["Al", 0.7395, 0.2117, 0.7752], ["O", 0.6806, 0.3247, 0.4708], ["Al", 0.7372, 0.9939, 0.9371], ["O", 0.3208, 0.3231, 0.2384], ["O", 0.9322, 0.0118, 0.6409], ["Mg", 0.135, 0.8007, 0.1761], ["O", 0.4559, 0.1872, 0.4003], ["O", 0.1801, 0.4918, 0.8923], ["Mg", 0.1973, 0.6087, 0.3102], ["Al", 0.7875, 0.6066, 0.3056], ["Al", 0.3097, 0.8912, 0.8699], ["O", 0.0693, 0.6569, 0.7574], ["O", 0.6609, 0.6619, 0.6852], ["Al", 0.408, 0.7599, 0.3484], ["O", 0.2504, 0.2918, 0.4991], ["O", 0.4872, 0.6276, 0.0983]]}, "structure_after_r2scan": {"lattice_angstrom": [[11.336, -0.189, -0.002], [-0.189, 11.11, -0.14], [-0.002, -0.14, 11.165]], "sites_fractional": [["O", 0.0666, 0.113, 0.0897], ["O", 0.86, 0.4551, 0.2705], ["O", 0.5933, 0.2039, 0.2108], ["O", 0.258, 0.8477, 0.7278], ["O", 0.8483, 0.7457, 0.8164], ["O", 0.9545, 0.5284, 0.0386], ["O", 0.6783, 0.5937, 0.4286], ["Al", 0.1961, 0.9176, 0.4027], ["Mg", 0.6711, 0.4931, 0.7315], ["Mg", 0.9744, 0.2448, 0.0174], ["O", 0.0009, 0.7808, 0.0677], ["O", 0.8564, 0.8894, 0.429], ["O", 0.7114, 0.5457, 0.1544], ["O", 0.0593, 0.1747, 0.873], ["Al", 0.4043, 0.3993, 0.6793], ["O", 0.7649, 0.1043, 0.4847], ["Al", 0.4802, 0.123, 0.7322], ["Al", 0.8363, 0.0323, 0.3409], ["Mg", 0.2002, 0.3156, 0.8971], ["Mg", 0.5452, 0.7798, 0.9912], ["O", 0.1734, 0.969, 0.2503], ["Al", 0.7361, 0.2132, 0.1517], ["Al", 0.1051, 0.5124, 0.0311], ["Al", 0.1093, 0.0415, 0.9523], ["Al", 0.8389, 0.4613, 0.1129], ["Mg", 0.0885, 0.8338, 0.6921], ["Al", 0.8052, 0.2549, 0.4273], ["O", 0.4843, 0.476, 0.5466], ["O", 0.8481, 0.509, 0.6933], ["Al", 0.1665, 0.5433, 0.7496], ["Al", 0.1704, 0.3057, 0.6306], ["Al", 0.9452, 0.8194, 0.9242], ["O", 0.8743, 0.2576, 0.7065], ["O", 0.9177, 0.3625, 0.4825], ["Mg", 0.5885, 0.169, 0.5246], ["Mg", 0.3759, 0.8782, 0.6019], ["Al", 0.8804, 0.8452, 0.1445], ["O", 0.8299, 0.8913, 0.0056], ["O", 0.2948, 0.5413, 0.6563], ["O", 0.3349, 0.8689, 0.4313], ["Al", 0.0536, 0.0758, 0.2503], ["O", 0.695, 0.3508, 0.8387], ["Al", 0.9669, 0.4774, 0.3807], ["O", 0.6444, 0.8734, 0.8684], ["O", 0.6352, 0.132, 0.6986], ["Al", 0.7099, 0.7902, 0.7504], ["O", 0.488, 0.2134, 0.874], ["O", 0.2727, 0.3255, 0.744], ["O", 0.1152, 0.3548, 0.0619], ["Al", 0.5603, 0.5003, 0.1484], ["Al", 0.1996, 0.2455, 0.1328], ["O", 0.0813, 0.1769, 0.6409], ["Al", 0.2064, 0.3298, 0.353], ["Al", 0.806, 0.9671, 0.5593], ["O", 0.0889, 0.8986, 0.5198], ["O", 0.4679, 0.7307, 0.5754], ["O", 0.8233, 0.3094, 0.0658], ["O", 0.2732, 0.1964, 0.0006], ["Al", 0.9264, 0.3886, 0.6408], ["O", 0.1232, 0.2225, 0.2711], ["O", 0.0349, 0.9294, 0.8563], ["Al", 0.9617, 0.1307, 0.7498], ["Al", 0.5846, 0.0397, 0.1632], ["O", 0.5628, 0.7784, 0.3721], ["O", 0.571, 0.8756, 0.1335], ["O", 0.4458, 0.2506, 0.6298], ["O", 0.7808, 0.7562, 0.2314], ["Al", 0.5942, 0.4534, 0.4366], ["Al", 0.9761, 0.7813, 0.4498], ["O", 0.8235, 0.193, 0.2808], ["O", 0.1996, 0.6152, 0.1219], ["O", 0.2196, 0.07, 0.4756], ["O", 0.9211, 0.6308, 0.3902], ["O", 0.2281, 0.9484, 0.9912], ["Al", 0.4696, 0.2767, 0.2707], ["O", 0.5024, 0.4557, 0.7912], ["O", 0.6928, 0.0862, 0.0536], ["Al", 0.4026, 0.1213, 0.9667], ["O", 0.3741, 0.7677, 0.9549], ["Al", 0.6516, 0.8391, 0.2611], ["O", 0.5353, 0.3841, 0.0488], ["O", 0.6872, 0.9918, 0.2833], ["Al", 0.6199, 0.7228, 0.5333], ["O", 0.4348, 0.0411, 0.5969], ["O", 0.4069, 0.0126, 0.845], ["O", 0.4396, 0.0641, 0.1062], ["Mg", 0.3162, 0.9547, 0.1493], ["O", 0.9254, 0.9757, 0.2183], ["Al", 0.3439, 0.6799, 0.083], ["O", 0.1071, 0.7643, 0.3438], ["O", 0.9497, 0.7424, 0.5983], ["Al", 0.0637, 0.0594, 0.5314], ["O", 0.8222, 0.098, 0.8522], ["Al", 0.9224, 0.6478, 0.713], ["O", 0.5317, 0.4294, 0.2919], ["O", 0.0768, 0.428, 0.6637], ["O", 0.9866, 0.0895, 0.3997], ["O", 0.344, 0.6207, 0.3938], ["O", 0.3322, 0.787, 0.2059], ["O", 0.1189, 0.4615, 0.3558], ["O", 0.6974, 0.8626, 0.6085], ["Al", 0.5509, 0.357, 0.8994], ["Al", 0.3529, 0.1558, 0.5134], ["Al", 0.3868, 0.5981, 0.5443], ["Al", 0.7412, 0.2142, 0.7803], ["O", 0.6755, 0.327, 0.4732], ["Al", 0.7392, 0.9914, 0.9371], ["O", 0.3182, 0.3134, 0.2339], ["O", 0.9311, 0.0133, 0.642], ["Mg", 0.1332, 0.7975, 0.1734], ["O", 0.454, 0.1868, 0.397], ["O", 0.1821, 0.4958, 0.8958], ["Mg", 0.1936, 0.6132, 0.3128], ["Al", 0.7845, 0.6056, 0.3028], ["Al", 0.3118, 0.8829, 0.8694], ["O", 0.0684, 0.6615, 0.7702], ["O", 0.6598, 0.6571, 0.68], ["Al", 0.4072, 0.7619, 0.3499], ["O", 0.2536, 0.3021, 0.498], ["O", 0.4843, 0.6256, 0.1021]]}, "run_times": ["r²SCAN and HSE06 on the channel's crystal in our DFT code (4 atoms): 11 s on 16 vCPUs (Intel Xeon).", "melt and quench of the insulator on the channel with PET-MAD, 10 runs (309 atoms): 1,320 to 1,928 s each on 16 vCPUs (AMD EPYC).", "r²SCAN relaxation of the stack in our DFT code, 10 runs (399 atoms): 326 to 770 s each on 16 vCPUs (AMD EPYC, Intel Xeon).", "melt, quench and vibrations of the glass with PET-MAD, on its energy's gradient, 6 runs (120 atoms): 5,809 to 6,019 s each on 4 vCPUs (AMD EPYC).", "r²SCAN relaxation of the glass in our DFT code, 6 runs (120 atoms): 62 to 354 s each on 16 vCPUs (AMD EPYC, Intel Xeon).", "levels of the glass in our DFT code, once with HSE06 and twice with dielectric-dependent PBE0, 6 runs (120 atoms): 157 to 385 s each on 16 vCPUs (AMD EPYC, Intel Xeon)."]}